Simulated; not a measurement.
{"series": "AlH2(EtCp)* → AlH2* + (EtCp)* (EtCp is ethylcyclopentadienyl, C7H9), on the clean faces of conductors", "what_changes": "the face", "about": "These values are gathered from the members' own records, and the series may have further members that aren't given here. A pair of members is compared in the methods that have both. The methods disagree on it if two put it in opposite orders, each by more than any stated margin, and it's otherwise too close to tell if one is within that margin. Signs are counted likewise. A percentage is null where the mean size is within the margin. Agreement between methods doesn't show that they're right.", "quantities": [{"quantity": "the reaction's energy, in eV", "methods_and_checks": ["Plane-wave PAW DFT. rev-vdW-DF2 made the structures and vibrations, from starts that learned potentials proposed, and r²SCAN+rVV10, optB88-vdW and RPBE are single points on those structures. optB88-vdW is close kin to rev-vdW-DF2, so their agreement shows little, and RPBE has no dispersion, so it binds large fragments too weakly. A star marks what is adsorbed. Each fragment is alone in its cell on a clean face, where a film that grows is crowded and rough. Energies are electronic, with no zero-point energy unless they say so. Against 9 binding energies of H, O and small molecules on Ru, Rh and Ir, derived from measurements, the mean absolute error was 0.33 eV (29% of the mean size) in rev-vdW-DF2, 0.49 (43%) in r²SCAN+rVV10, 0.33 (29%) in optB88-vdW and 0.29 (25%) in RPBE. In rev-vdW-DF2, all of them were too strong. RPBE's error is mostly that of NH₃ and two alkanes, which it binds too weakly or not at all. In rev-vdW-DF2, 7 differences between them of over 0.2 eV (0.61 on average) were 25% off, and 100% had the right sign. So rev-vdW-DF2 missed our pass mark (0.2 eV and 25%, with differences under 50% off and 85% right in sign). Trends between faces are barely tested. No measured case had a halogen, a precursor or a large ligand, or was on Mo or a compound. In all 26 whole reactions that were checked against tabulated enthalpies (of metal halides, carbonyls and RuO₄), all four methods put the way from the gaseous precursor to the film too far uphill, by a mean 1.6 to 1.9 eV a molecule (47% to 57% of the mean size). Their spread doesn't show this error, and how it's shared among the steps is unknown."], "members": [{"member": "CoAl(110)", "note": "AlH2(EtCp)* has a ring that lies on the slab, and holds its Al by only one carbon, so it's well on the way to splitting.", "rev-vdW-DF2": 0.14, "optB88-vdW": 0.07, "RPBE": -0.21}, {"member": "IrAl(110)", "note": "AlH2(EtCp)* is 0.12 eV higher in rev-vdW-DF2 in the lowest pose found with no bond past the usual limit. AlH2(EtCp)* has a pose 0.74 eV lower in rev-vdW-DF2 that counts as broken, though its Al–H distance is only 2.25 Å, so its energy depends on where a bond is taken to end. AlH2* is 0.77 eV higher in rev-vdW-DF2 in the lowest pose found with no bond past the usual limit.", "rev-vdW-DF2": -0.64, "r²SCAN+rVV10": -0.73, "optB88-vdW": -0.52, "RPBE": -0.51}, {"member": "NiAl(100)", "note": "AlH2(EtCp)* has a ring that lies on the slab, and holds its Al by only one carbon, so it's well on the way to splitting.", "rev-vdW-DF2": -0.55, "r²SCAN+rVV10": -0.53, "optB88-vdW": -0.56, "RPBE": -0.83}, {"member": "NiAl(110)", "rev-vdW-DF2": 0.34, "optB88-vdW": 0.46, "RPBE": 0.92}, {"member": "Ni₂Al₃(10-11)", "note": "AlH2(EtCp)* has a ring that lies on the slab, and holds its Al by only one carbon, so it's well on the way to splitting.", "rev-vdW-DF2": -0.54, "r²SCAN+rVV10": -0.4, "optB88-vdW": -0.56, "RPBE": -0.83}, {"member": "RuAl(100)", "rev-vdW-DF2": 0.19, "r²SCAN+rVV10": 0.5, "optB88-vdW": 0.2, "RPBE": 0.17}, {"member": "RuAl(110)", "note": "AlH2(EtCp)* has a ring that lies on the slab, and holds its Al by only one carbon, so it's well on the way to splitting.", "rev-vdW-DF2": 0.09, "r²SCAN+rVV10": 0.04, "optB88-vdW": 0.11, "RPBE": -0.05}]}, {"quantity": "the barrier, as the rise from the reactants to the highest of them, the top and the products, in eV"}]}